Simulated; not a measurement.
{"material": "amorphous P₀.₆Zr₀.₄O₂.₃ on 4H-SiC", "family": "amorphous insulators on GaN and silicon carbide", "design": {"channel": "4H-SiC", "host": "P", "guest": "Zr", "share": 0.4, "nitrogen": 0}, "what": "one periodic stack of amorphous P₀.₆Zr₀.₄O₂.₃ and 4H-SiC(0001), with two interfaces", "formula": "Zr12C120H24O81P18Si120", "method": "Quenched from the melt with the learned potential PET-MAD, and partly relaxed in r²SCAN with the channel's inner planes held. The barriers use this stack's line-up, HSE06 edges for the channel, and dielectric-dependent PBE0 edges for the vibrating glass. The channel is two mirrored halves, whose backs are capped with hydrogen and face each other across a gap.", "check_against_measurements": {"summary": "Barriers for holes were compared with 18 photoemission values from three groups, mostly of simple oxides on GaN. A change of insulator within one group's values was 0.63 eV off, against 1.03 eV for predicting no change, but among the metal oxides alone it was hardly better than predicting no change. Barriers for electrons failed the same check (1.6 eV off, no better than no change), and oxynitrides, the interface's own dipole and the other properties are unchecked.", "properties": {"barrier for holes": {"bar": "missed, with an error in a change of 0.63 eV, where 0.5 was allowed and predicting no change gives 1.03", "least_change_taken_as_resolved": "0.65 eV"}}, "failed": {"barrier for electrons": "an error in a change of 1.63 eV, against a bar of 0.50 and 1.60 for predicting no change"}}, "known_limit": "Against 12 measured cases on GaN and SiC, ten of this method's conduction edges were within about 0.8 eV, as often high as low. MgO's was about 3 eV too low, and that of an oxide of Al and Ti 1.5 eV too high. So a change in the barrier for electrons between insulators was no better than predicting none.", "caveats": ["By our own rule, a cell is partly crystallised if its cations' strongest Bragg peak is over half a perfect crystal's. Glassy ones have 0.15 to 0.4 of it, and some lie between.", "The hybrid's gaps of these glasses can miss those of real films by about 2 eV either way. Silica's is 9.9 eV against a measured 8.9 (Afanas'ev and Stesmans, 2000), and MgO's barriers on GaN are 2.3 eV for holes and 0.1 for electrons, against a measured 1.2 and 2.8 (Supardan and colleagues, 2019)."], "quench_ps": 13.8, "partly_crystallised": false, "strongest_bragg_peak_of_the_cations": 0.246, "barriers_ev": {"electrons": 2.298, "holes": 2.144}, "r2scan_gap_at_one_k_point_ev": 2.81, "largest_force_left_ev_angstrom": 0.051, "structure_from_learned_potential": {"lattice_angstrom": [[9.228, 5.328, 0.0], [-9.228, 5.328, 0.0], [0.0, 0.0, 47.153]], "sites_fractional": [["Si", 0.9951, 0.5004, 0.582], ["Si", 0.1544, 0.8316, 0.5832], ["Si", 0.0015, 0.0015, 0.5814], ["Si", 0.1631, 0.3333, 0.5813], ["Si", 0.3295, 0.6682, 0.5794], ["Si", 0.3393, 0.1706, 0.5816], ["Si", 0.4964, 0.5057, 0.5804], ["Si", 0.661, 0.833, 0.5806], ["Si", 0.4959, 0.0046, 0.5811], ["Si", 0.6699, 0.3428, 0.5798], ["Si", 0.8294, 0.6698, 0.5802], ["Si", 0.8321, 0.1722, 0.5836], ["C", 0.1629, 0.6687, 0.5692], ["C", 0.3274, 0.9989, 0.5688], ["C", 0.1694, 0.1685, 0.5687], ["C", 0.3291, 0.5008, 0.5673], ["C", 0.4973, 0.8379, 0.5679], ["C", 0.4996, 0.3395, 0.5681], ["C", 0.6625, 0.6688, 0.5671], ["C", 0.8311, 0.0023, 0.57], ["C", 0.6648, 0.1696, 0.5686], ["C", 0.8346, 0.5063, 0.5667], ["C", 0.9958, 0.8353, 0.5671], ["C", 0.9972, 0.3344, 0.5681], ["Si", 0.1655, 0.6669, 0.5283], ["Si", 0.3316, 0.9994, 0.5282], ["Si", 0.1674, 0.1667, 0.5281], ["Si", 0.3322, 0.4996, 0.5275], ["Si", 0.4997, 0.8346, 0.5276], ["Si", 0.4996, 0.3346, 0.5277], ["Si", 0.6661, 0.667, 0.5273], ["Si", 0.8329, 0.0005, 0.5285], ["Si", 0.6668, 0.167, 0.5281], ["Si", 0.834, 0.5012, 0.5274], ["Si", 0.9996, 0.8338, 0.5276], ["Si", 0.9992, 0.3334, 0.5282], ["C", 0.1667, 0.5, 0.5145], ["C", 0.3333, 0.8333, 0.5145], ["C", 0.1667, 1.0, 0.5145], ["C", 0.3333, 0.3333, 0.5145], ["C", 0.5, 0.6667, 0.5145], ["C", 0.5, 0.1667, 0.5145], ["C", 0.6667, 0.5, 0.5145], ["C", 0.8333, 0.8333, 0.5145], ["C", 0.6667, 1.0, 0.5145], ["C", 0.8333, 0.3333, 0.5145], ["C", 0.0, 0.6667, 0.5145], ["C", 0.0, 0.1667, 0.5145], ["Si", 0.1667, 0.5, 0.4744], ["Si", 0.3333, 0.8333, 0.4744], ["Si", 0.1667, 1.0, 0.4744], ["Si", 0.3333, 0.3333, 0.4744], ["Si", 0.5, 0.6667, 0.4744], ["Si", 0.5, 0.1667, 0.4744], ["Si", 0.6667, 0.5, 0.4744], ["Si", 0.8333, 0.8333, 0.4744], ["Si", 0.6667, 1.0, 0.4744], ["Si", 0.8333, 0.3333, 0.4744], ["Si", 0.0, 0.6667, 0.4744], ["Si", 0.0, 0.1667, 0.4744], ["C", 0.1667, 0.6667, 0.461], ["C", 0.3333, 0.0, 0.461], ["C", 0.1667, 0.1667, 0.461], ["C", 0.3333, 0.5, 0.461], ["C", 0.5, 0.8333, 0.461], ["C", 0.5, 0.3333, 0.461], ["C", 0.6667, 0.6667, 0.461], ["C", 0.8333, 0.0, 0.461], ["C", 0.6667, 0.1667, 0.461], ["C", 0.8333, 0.5, 0.461], ["C", 0.0, 0.8333, 0.461], ["C", 0.0, 0.3333, 0.461], ["Si", 0.1667, 0.6667, 0.421], ["Si", 0.3333, 0.0, 0.421], ["Si", 0.1667, 0.1667, 0.421], ["Si", 0.3333, 0.5, 0.421], ["Si", 0.5, 0.8333, 0.421], ["Si", 0.5, 0.3333, 0.421], ["Si", 0.6667, 0.6667, 0.421], ["Si", 0.8333, 0.0, 0.421], ["Si", 0.6667, 0.1667, 0.421], ["Si", 0.8333, 0.5, 0.421], ["Si", 0.0, 0.8333, 0.421], ["Si", 0.0, 0.3333, 0.421], ["C", 1.0, 0.5, 0.4077], ["C", 0.1667, 0.8333, 0.4077], ["C", 0.0, 0.0, 0.4077], ["C", 0.1667, 0.3333, 0.4077], ["C", 0.3333, 0.6667, 0.4077], ["C", 0.3333, 0.1667, 0.4077], ["C", 0.5, 0.5, 0.4077], ["C", 0.6667, 0.8333, 0.4077], ["C", 0.5, 1.0, 0.4077], ["C", 0.6667, 0.3333, 0.4077], ["C", 0.8333, 0.6667, 0.4077], ["C", 0.8333, 0.1667, 0.4077], ["Si", 1.0, 0.5, 0.3676], ["Si", 0.1667, 0.8333, 0.3676], ["Si", 0.0, 0.0, 0.3676], ["Si", 0.1667, 0.3333, 0.3676], ["Si", 0.3333, 0.6667, 0.3676], ["Si", 0.3333, 0.1667, 0.3676], ["Si", 0.5, 0.5, 0.3676], ["Si", 0.6667, 0.8333, 0.3676], ["Si", 0.5, 1.0, 0.3676], ["Si", 0.6667, 0.3333, 0.3676], ["Si", 0.8333, 0.6667, 0.3676], ["Si", 0.8333, 0.1667, 0.3676], ["C", 0.1667, 0.6667, 0.3542], ["C", 0.3333, 0.0, 0.3542], ["C", 0.1667, 0.1667, 0.3542], ["C", 0.3333, 0.5, 0.3542], ["C", 0.5, 0.8333, 0.3542], ["C", 0.5, 0.3333, 0.3542], ["C", 0.6667, 0.6667, 0.3542], ["C", 0.8333, 0.0, 0.3542], ["C", 0.6667, 0.1667, 0.3542], ["C", 0.8333, 0.5, 0.3542], ["C", 0.0, 0.8333, 0.3542], ["C", 0.0, 0.3333, 0.3542], ["H", 0.1667, 0.6667, 0.3315], ["H", 0.3333, 0.0, 0.3315], ["H", 0.1667, 0.1667, 0.3315], ["H", 0.3333, 0.5, 0.3315], ["H", 0.5, 0.8333, 0.3315], ["H", 0.5, 0.3333, 0.3315], ["H", 0.6667, 0.6667, 0.3315], ["H", 0.8333, 0.0, 0.3315], ["H", 0.6667, 0.1667, 0.3315], ["H", 0.8333, 0.5, 0.3315], ["H", 0.0, 0.8333, 0.3315], ["H", 0.0, 0.3333, 0.3315], ["Si", 0.0016, 0.5047, 0.9981], ["Si", 0.1645, 0.8315, 0.0012], ["Si", 0.0028, 0.0007, 0.9992], ["Si", 0.1675, 0.3263, 0.9964], ["Si", 0.3345, 0.6744, 0.9982], ["Si", 0.3324, 0.1678, 0.0006], ["Si", 0.4978, 0.4989, 0.0009], ["Si", 0.6672, 0.8396, 0.0013], ["Si", 0.5022, 0.0008, 0.0014], ["Si", 0.6648, 0.3348, 0.0026], ["Si", 0.8273, 0.6629, 0.0006], ["Si", 0.8337, 0.1668, 0.0013], ["C", 0.1654, 0.6651, 0.0134], ["C", 0.3349, 0.0002, 0.0133], ["C", 0.166, 0.1652, 0.0141], ["C", 0.3314, 0.5013, 0.0109], ["C", 0.5011, 0.8357, 0.0144], ["C", 0.4991, 0.3345, 0.0147], ["C", 0.6643, 0.6693, 0.0131], ["C", 0.8362, 0.0019, 0.0138], ["C", 0.667, 0.1686, 0.0138], ["C", 0.8347, 0.5007, 0.0135], ["C", 0.9952, 0.8301, 0.0129], ["C", 0.0018, 0.3359, 0.0107], ["Si", 0.1662, 0.6656, 0.0532], ["Si", 0.3337, 1.0, 0.0534], ["Si", 0.1664, 0.1667, 0.0533], ["Si", 0.3324, 0.4999, 0.0522], ["Si", 0.4997, 0.8333, 0.0538], ["Si", 0.4992, 0.3334, 0.0541], ["Si", 0.6662, 0.6674, 0.0535], ["Si", 0.8344, 0.0005, 0.0536], ["Si", 0.6665, 0.1668, 0.0539], ["Si", 0.8347, 0.5007, 0.0536], ["Si", 0.9989, 0.8328, 0.0532], ["Si", 0.0011, 0.3343, 0.0524], ["C", 0.1667, 0.5, 0.0666], ["C", 0.3333, 0.8333, 0.0666], ["C", 0.1667, 1.0, 0.0666], ["C", 0.3333, 0.3333, 0.0666], ["C", 0.5, 0.6667, 0.0666], ["C", 0.5, 0.1667, 0.0666], ["C", 0.6667, 0.5, 0.0666], ["C", 0.8333, 0.8333, 0.0666], ["C", 0.6667, 1.0, 0.0666], ["C", 0.8333, 0.3333, 0.0666], ["C", 0.0, 0.6667, 0.0666], ["C", 0.0, 0.1667, 0.0666], ["Si", 0.1667, 0.5, 0.1068], ["Si", 0.3333, 0.8333, 0.1068], ["Si", 0.1667, 1.0, 0.1068], ["Si", 0.3333, 0.3333, 0.1068], ["Si", 0.5, 0.6667, 0.1068], ["Si", 0.5, 0.1667, 0.1068], ["Si", 0.6667, 0.5, 0.1068], ["Si", 0.8333, 0.8333, 0.1068], ["Si", 0.6667, 1.0, 0.1068], ["Si", 0.8333, 0.3333, 0.1068], ["Si", 0.0, 0.6667, 0.1068], ["Si", 0.0, 0.1667, 0.1068], ["C", 0.1667, 0.6667, 0.1202], ["C", 0.3333, 0.0, 0.1202], ["C", 0.1667, 0.1667, 0.1202], ["C", 0.3333, 0.5, 0.1202], ["C", 0.5, 0.8333, 0.1202], ["C", 0.5, 0.3333, 0.1202], ["C", 0.6667, 0.6667, 0.1202], ["C", 0.8333, 0.0, 0.1202], ["C", 0.6667, 0.1667, 0.1202], ["C", 0.8333, 0.5, 0.1202], ["C", 0.0, 0.8333, 0.1202], ["C", 0.0, 0.3333, 0.1202], ["Si", 0.1667, 0.6667, 0.1602], ["Si", 0.3333, 0.0, 0.1602], ["Si", 0.1667, 0.1667, 0.1602], ["Si", 0.3333, 0.5, 0.1602], ["Si", 0.5, 0.8333, 0.1602], ["Si", 0.5, 0.3333, 0.1602], ["Si", 0.6667, 0.6667, 0.1602], ["Si", 0.8333, 0.0, 0.1602], ["Si", 0.6667, 0.1667, 0.1602], ["Si", 0.8333, 0.5, 0.1602], ["Si", 0.0, 0.8333, 0.1602], ["Si", 0.0, 0.3333, 0.1602], ["C", 1.0, 0.5, 0.1734], ["C", 0.1667, 0.8333, 0.1734], ["C", 0.0, 0.0, 0.1734], ["C", 0.1667, 0.3333, 0.1734], ["C", 0.3333, 0.6667, 0.1734], ["C", 0.3333, 0.1667, 0.1734], ["C", 0.5, 0.5, 0.1734], ["C", 0.6667, 0.8333, 0.1734], ["C", 0.5, 1.0, 0.1734], ["C", 0.6667, 0.3333, 0.1734], ["C", 0.8333, 0.6667, 0.1734], ["C", 0.8333, 0.1667, 0.1734], ["Si", 1.0, 0.5, 0.2136], ["Si", 0.1667, 0.8333, 0.2136], ["Si", 0.0, 0.0, 0.2136], ["Si", 0.1667, 0.3333, 0.2136], ["Si", 0.3333, 0.6667, 0.2136], ["Si", 0.3333, 0.1667, 0.2136], ["Si", 0.5, 0.5, 0.2136], ["Si", 0.6667, 0.8333, 0.2136], ["Si", 0.5, 1.0, 0.2136], ["Si", 0.6667, 0.3333, 0.2136], ["Si", 0.8333, 0.6667, 0.2136], ["Si", 0.8333, 0.1667, 0.2136], ["C", 0.1667, 0.6667, 0.227], ["C", 0.3333, 0.0, 0.227], ["C", 0.1667, 0.1667, 0.227], ["C", 0.3333, 0.5, 0.227], ["C", 0.5, 0.8333, 0.227], ["C", 0.5, 0.3333, 0.227], ["C", 0.6667, 0.6667, 0.227], ["C", 0.8333, 0.0, 0.227], ["C", 0.6667, 0.1667, 0.227], ["C", 0.8333, 0.5, 0.227], ["C", 0.0, 0.8333, 0.227], ["C", 0.0, 0.3333, 0.227], ["H", 0.1667, 0.6667, 0.2497], ["H", 0.3333, 0.0, 0.2497], ["H", 0.1667, 0.1667, 0.2497], ["H", 0.3333, 0.5, 0.2497], ["H", 0.5, 0.8333, 0.2497], ["H", 0.5, 0.3333, 0.2497], ["H", 0.6667, 0.6667, 0.2497], ["H", 0.8333, 0.0, 0.2497], ["H", 0.6667, 0.1667, 0.2497], ["H", 0.8333, 0.5, 0.2497], ["H", 0.0, 0.8333, 0.2497], ["H", 0.0, 0.3333, 0.2497], ["O", 0.9387, 0.4536, 0.7078], ["O", 0.8043, 0.1433, 0.9665], ["P", 0.2523, 0.9325, 0.6841], ["O", 0.422, 0.8627, 0.899], ["P", 0.4511, 0.1128, 0.6367], ["O", 0.6584, 0.8723, 0.6941], ["Zr", 0.6927, 0.3746, 0.8834], ["O", 0.0099, 0.999, 0.965], ["O", 0.8599, 0.7718, 0.7426], ["P", 0.0018, 0.5533, 0.9297], ["P", 0.5007, 0.9891, 0.8747], ["Zr", 0.0166, 0.1792, 0.6435], ["O", 0.8796, 0.985, 0.8363], ["O", 0.1502, 0.1864, 0.6725], ["O", 0.0106, 0.2463, 0.8676], ["O", 0.313, 0.0139, 0.6543], ["O", 0.5283, 0.4007, 0.8662], ["P", 0.3863, 0.7808, 0.757], ["O", 0.4715, 0.669, 0.6591], ["O", 0.3359, 0.1725, 0.9667], ["O", 0.1644, 0.6399, 0.9204], ["O", 0.8997, 0.4229, 0.9126], ["O", 0.4519, 0.58, 0.8456], ["O", 0.681, 0.0146, 0.9215], ["Zr", 0.3094, 0.8579, 0.9379], ["O", 0.1574, 0.3196, 0.6156], ["O", 0.3504, 0.6678, 0.6145], ["O", 0.5768, 0.2037, 0.6557], ["O", 0.0108, 0.004, 0.6163], ["O", 0.3793, 0.8992, 0.8526], ["O", 0.6426, 0.4592, 0.9228], ["O", 0.1201, 0.8225, 0.617], ["O", 0.8484, 0.5537, 0.6662], ["O", 0.6836, 0.3604, 0.6135], ["P", 0.1633, 0.3294, 0.8795], ["O", 0.0362, 0.8097, 0.7815], ["O", 0.4443, 0.3955, 0.8155], ["P", 0.949, 0.7323, 0.8932], ["O", 0.2667, 0.826, 0.7672], ["O", 0.0933, 0.0234, 0.7497], ["O", 0.9805, 0.3557, 0.8137], ["O", 0.6513, 0.4833, 0.7232], ["O", 0.4492, 0.7671, 0.7847], ["O", 0.8991, 0.9449, 0.7839], ["P", 0.7911, 0.9291, 0.8094], ["O", 0.486, 0.0146, 0.617], ["O", 0.8411, 0.1853, 0.6184], ["Zr", 0.9568, 0.8115, 0.6431], ["O", 0.4909, 0.5336, 0.6159], ["O", 0.3444, 0.7143, 0.9653], ["O", 0.0807, 0.3195, 0.7156], ["O", 0.4942, 0.886, 0.7361], ["O", 0.5287, 0.0043, 0.965], ["O", 0.5195, 0.4894, 0.9657], ["O", 0.267, 0.3174, 0.8561], ["O", 0.1652, 0.8299, 0.9675], ["O", 0.5234, 0.1335, 0.8859], ["P", 0.676, 0.0071, 0.952], ["O", 0.2415, 0.4989, 0.7977], ["O", 0.2613, 0.043, 0.705], ["Zr", 0.4722, 0.5961, 0.7998], ["O", 0.0924, 0.8226, 0.6773], ["O", 0.06, 0.5847, 0.7856], ["P", 0.0996, 0.7199, 0.7671], ["O", 0.9243, 0.0123, 0.7086], ["Zr", 0.4214, 0.7231, 0.7009], ["P", 0.4846, 0.6676, 0.628], ["O", 0.255, 0.9963, 0.9235], ["P", 0.9667, 0.8887, 0.7617], ["Zr", 0.2393, 0.6975, 0.8726], ["O", 0.8209, 0.6814, 0.6146], ["O", 0.3835, 0.1818, 0.6166], ["P", 0.5046, 0.4779, 0.7314], ["O", 0.4943, 0.5877, 0.7122], ["O", 0.8238, 0.5997, 0.8787], ["P", 0.0544, 0.4204, 0.6962], ["O", 0.1541, 0.6058, 0.8345], ["O", 0.6696, 0.8698, 0.9662], ["O", 0.9474, 0.8673, 0.898], ["O", 0.6605, 0.352, 0.9675], ["O", 0.9743, 0.3281, 0.6678], ["O", 0.743, 0.0408, 0.8037], ["O", 0.819, 0.7573, 0.6864], ["Zr", 0.8334, 0.1679, 0.8416], ["O", 0.8659, 0.9554, 0.6579], ["O", 0.2147, 0.4902, 0.8828], ["Zr", 0.8592, 0.6063, 0.7089], ["Zr", 0.8197, 0.3822, 0.6441], ["O", 0.7719, 0.3089, 0.8547], ["P", 0.6524, 0.4823, 0.9537], ["Zr", 0.1552, 0.1694, 0.714], ["O", 0.1977, 0.5524, 0.6879], ["Zr", 0.1744, 0.1206, 0.9383], ["O", 0.3396, 0.8598, 0.6899], ["O", 0.5151, 0.5278, 0.7624], ["O", 0.9784, 0.4924, 0.6163], ["O", 0.37, 0.3286, 0.727], ["O", 0.6241, 0.8039, 0.6159], ["O", 0.7863, 0.6234, 0.9659], ["P", 0.4296, 0.4255, 0.8467], ["O", 0.1783, 0.2543, 0.9056], ["O", 0.0416, 0.6799, 0.7378], ["O", 0.9573, 0.6724, 0.9252], ["O", 0.6758, 0.7689, 0.8085], ["P", 0.8097, 0.9007, 0.6891], ["O", 0.9956, 0.5169, 0.9623], ["O", 0.0898, 0.7508, 0.8784], ["P", 0.1108, 0.5023, 0.8092], ["O", 0.1674, 0.2987, 0.9633], ["O", 0.2999, 0.6412, 0.7401], ["O", 0.6455, 0.0127, 0.8631]]}, "structure_after_r2scan": {"lattice_angstrom": [[9.228, 5.328, 0.0], [-9.228, 5.328, 0.0], [0.0, 0.0, 47.153]], "sites_fractional": [["Si", 0.9971, 0.4979, 0.5822], ["Si", 0.1592, 0.8311, 0.5821], ["Si", 0.0035, 0.9994, 0.581], ["Si", 0.1651, 0.3306, 0.5816], ["Si", 0.3318, 0.6659, 0.5796], ["Si", 0.3414, 0.1672, 0.5816], ["Si", 0.4984, 0.5028, 0.5801], ["Si", 0.663, 0.8306, 0.5805], ["Si", 0.4978, 0.0008, 0.5803], ["Si", 0.6716, 0.3402, 0.5801], ["Si", 0.8322, 0.6675, 0.5805], ["Si", 0.8344, 0.1692, 0.5835], ["C", 0.1653, 0.6664, 0.5691], ["C", 0.3305, 0.9976, 0.5681], ["C", 0.1717, 0.1666, 0.5686], ["C", 0.3305, 0.4985, 0.5674], ["C", 0.4992, 0.835, 0.5676], ["C", 0.5011, 0.3368, 0.5682], ["C", 0.6653, 0.6667, 0.5672], ["C", 0.8328, 0.9999, 0.5699], ["C", 0.6669, 0.1673, 0.5685], ["C", 0.8362, 0.5041, 0.5669], ["C", 0.9977, 0.8332, 0.5669], ["C", 0.9995, 0.3324, 0.5683], ["Si", 0.1659, 0.6663, 0.5283], ["Si", 0.3321, 0.9993, 0.5279], ["Si", 0.1681, 0.1664, 0.5282], ["Si", 0.3321, 0.4991, 0.5276], ["Si", 0.4999, 0.834, 0.5275], ["Si", 0.4999, 0.3342, 0.5278], ["Si", 0.6667, 0.6666, 0.5275], ["Si", 0.833, 1.0, 0.5285], ["Si", 0.6674, 0.1668, 0.5282], ["Si", 0.8343, 0.501, 0.5276], ["Si", 0.9996, 0.8332, 0.5275], ["Si", 0.9995, 0.3331, 0.5283], ["C", 0.1667, 0.5, 0.5145], ["C", 0.3333, 0.8333, 0.5145], ["C", 0.1667, 1.0, 0.5145], ["C", 0.3333, 0.3333, 0.5145], ["C", 0.5, 0.6667, 0.5145], ["C", 0.5, 0.1667, 0.5145], ["C", 0.6667, 0.5, 0.5145], ["C", 0.8333, 0.8333, 0.5145], ["C", 0.6667, 1.0, 0.5145], ["C", 0.8333, 0.3333, 0.5145], ["C", 0.0, 0.6667, 0.5145], ["C", 0.0, 0.1667, 0.5145], ["Si", 0.1667, 0.5, 0.4744], ["Si", 0.3333, 0.8333, 0.4744], ["Si", 0.1667, 1.0, 0.4744], ["Si", 0.3333, 0.3333, 0.4744], ["Si", 0.5, 0.6667, 0.4744], ["Si", 0.5, 0.1667, 0.4744], ["Si", 0.6667, 0.5, 0.4744], ["Si", 0.8333, 0.8333, 0.4744], ["Si", 0.6667, 1.0, 0.4744], ["Si", 0.8333, 0.3333, 0.4744], ["Si", 0.0, 0.6667, 0.4744], ["Si", 0.0, 0.1667, 0.4744], ["C", 0.1667, 0.6667, 0.461], ["C", 0.3333, 0.0, 0.461], ["C", 0.1667, 0.1667, 0.461], ["C", 0.3333, 0.5, 0.461], ["C", 0.5, 0.8333, 0.461], ["C", 0.5, 0.3333, 0.461], ["C", 0.6667, 0.6667, 0.461], ["C", 0.8333, 0.0, 0.461], ["C", 0.6667, 0.1667, 0.461], ["C", 0.8333, 0.5, 0.461], ["C", 0.0, 0.8333, 0.461], ["C", 0.0, 0.3333, 0.461], ["Si", 0.1667, 0.6667, 0.421], ["Si", 0.3333, 0.0, 0.421], ["Si", 0.1667, 0.1667, 0.421], ["Si", 0.3333, 0.5, 0.421], ["Si", 0.5, 0.8333, 0.421], ["Si", 0.5, 0.3333, 0.421], ["Si", 0.6667, 0.6667, 0.421], ["Si", 0.8333, 0.0, 0.421], ["Si", 0.6667, 0.1667, 0.421], ["Si", 0.8333, 0.5, 0.421], ["Si", 0.0, 0.8333, 0.421], ["Si", 0.0, 0.3333, 0.421], ["C", 1.0, 0.5, 0.4077], ["C", 0.1667, 0.8333, 0.4077], ["C", 0.0, 0.0, 0.4077], ["C", 0.1667, 0.3333, 0.4077], ["C", 0.3333, 0.6667, 0.4077], ["C", 0.3333, 0.1667, 0.4077], ["C", 0.5, 0.5, 0.4077], ["C", 0.6667, 0.8333, 0.4077], ["C", 0.5, 1.0, 0.4077], ["C", 0.6667, 0.3333, 0.4077], ["C", 0.8333, 0.6667, 0.4077], ["C", 0.8333, 0.1667, 0.4077], ["Si", 1.0, 0.5, 0.3676], ["Si", 0.1667, 0.8333, 0.3676], ["Si", 0.0, 0.0, 0.3676], ["Si", 0.1667, 0.3333, 0.3676], ["Si", 0.3333, 0.6667, 0.3676], ["Si", 0.3333, 0.1667, 0.3676], ["Si", 0.5, 0.5, 0.3676], ["Si", 0.6667, 0.8333, 0.3676], ["Si", 0.5, 1.0, 0.3676], ["Si", 0.6667, 0.3333, 0.3676], ["Si", 0.8333, 0.6667, 0.3676], ["Si", 0.8333, 0.1667, 0.3676], ["C", 0.1667, 0.6667, 0.3542], ["C", 0.3333, 0.0, 0.3542], ["C", 0.1667, 0.1667, 0.3542], ["C", 0.3333, 0.5, 0.3542], ["C", 0.5, 0.8333, 0.3542], ["C", 0.5, 0.3333, 0.3542], ["C", 0.6667, 0.6667, 0.3542], ["C", 0.8333, 0.0, 0.3542], ["C", 0.6667, 0.1667, 0.3542], ["C", 0.8333, 0.5, 0.3542], ["C", 0.0, 0.8333, 0.3542], ["C", 0.0, 0.3333, 0.3542], ["H", 0.1667, 0.6667, 0.3315], ["H", 0.3333, 0.0, 0.3315], ["H", 0.1667, 0.1667, 0.3315], ["H", 0.3333, 0.5, 0.3315], ["H", 0.5, 0.8333, 0.3315], ["H", 0.5, 0.3333, 0.3315], ["H", 0.6667, 0.6667, 0.3315], ["H", 0.8333, 0.0, 0.3315], ["H", 0.6667, 0.1667, 0.3315], ["H", 0.8333, 0.5, 0.3315], ["H", 0.0, 0.8333, 0.3315], ["H", 0.0, 0.3333, 0.3315], ["Si", 0.0015, 0.5024, 0.9982], ["Si", 0.1644, 0.8295, 0.0007], ["Si", 0.0029, 0.9991, 0.9992], ["Si", 0.1679, 0.3251, 0.9964], ["Si", 0.3345, 0.6725, 0.9981], ["Si", 0.3339, 0.1668, 0.0009], ["Si", 0.4988, 0.4976, 0.0004], ["Si", 0.6673, 0.8381, 0.0012], ["Si", 0.5014, 0.999, 0.0014], ["Si", 0.6651, 0.3334, 0.0025], ["Si", 0.828, 0.6615, 0.0001], ["Si", 0.8331, 0.1653, 0.0012], ["C", 0.1653, 0.6636, 0.0133], ["C", 0.3343, 0.9985, 0.0132], ["C", 0.1666, 0.164, 0.014], ["C", 0.3322, 0.5, 0.0106], ["C", 0.501, 0.834, 0.0143], ["C", 0.4998, 0.3337, 0.0147], ["C", 0.665, 0.6682, 0.0127], ["C", 0.8364, 0.0009, 0.0136], ["C", 0.6666, 0.1672, 0.0138], ["C", 0.8351, 0.4995, 0.0134], ["C", 0.9957, 0.8288, 0.0126], ["C", 0.0017, 0.3342, 0.0106], ["Si", 0.1661, 0.6653, 0.0531], ["Si", 0.3336, 0.9995, 0.0534], ["Si", 0.1664, 0.1663, 0.0532], ["Si", 0.3327, 0.4997, 0.0521], ["Si", 0.4996, 0.833, 0.0537], ["Si", 0.4992, 0.3333, 0.054], ["Si", 0.6663, 0.6673, 0.0533], ["Si", 0.8345, 0.0003, 0.0535], ["Si", 0.6663, 0.1666, 0.0539], ["Si", 0.8347, 0.5005, 0.0535], ["Si", 0.9988, 0.8322, 0.053], ["Si", 0.001, 0.3339, 0.0523], ["C", 0.1667, 0.5, 0.0666], ["C", 0.3333, 0.8333, 0.0666], ["C", 0.1667, 1.0, 0.0666], ["C", 0.3333, 0.3333, 0.0666], ["C", 0.5, 0.6667, 0.0666], ["C", 0.5, 0.1667, 0.0666], ["C", 0.6667, 0.5, 0.0666], ["C", 0.8333, 0.8333, 0.0666], ["C", 0.6667, 1.0, 0.0666], ["C", 0.8333, 0.3333, 0.0666], ["C", 0.0, 0.6667, 0.0666], ["C", 0.0, 0.1667, 0.0666], ["Si", 0.1667, 0.5, 0.1068], ["Si", 0.3333, 0.8333, 0.1068], ["Si", 0.1667, 1.0, 0.1068], ["Si", 0.3333, 0.3333, 0.1068], ["Si", 0.5, 0.6667, 0.1068], ["Si", 0.5, 0.1667, 0.1068], ["Si", 0.6667, 0.5, 0.1068], ["Si", 0.8333, 0.8333, 0.1068], ["Si", 0.6667, 1.0, 0.1068], ["Si", 0.8333, 0.3333, 0.1068], ["Si", 0.0, 0.6667, 0.1068], ["Si", 0.0, 0.1667, 0.1068], ["C", 0.1667, 0.6667, 0.1202], ["C", 0.3333, 0.0, 0.1202], ["C", 0.1667, 0.1667, 0.1202], ["C", 0.3333, 0.5, 0.1202], ["C", 0.5, 0.8333, 0.1202], ["C", 0.5, 0.3333, 0.1202], ["C", 0.6667, 0.6667, 0.1202], ["C", 0.8333, 0.0, 0.1202], ["C", 0.6667, 0.1667, 0.1202], ["C", 0.8333, 0.5, 0.1202], ["C", 0.0, 0.8333, 0.1202], ["C", 0.0, 0.3333, 0.1202], ["Si", 0.1667, 0.6667, 0.1602], ["Si", 0.3333, 0.0, 0.1602], ["Si", 0.1667, 0.1667, 0.1602], ["Si", 0.3333, 0.5, 0.1602], ["Si", 0.5, 0.8333, 0.1602], ["Si", 0.5, 0.3333, 0.1602], ["Si", 0.6667, 0.6667, 0.1602], ["Si", 0.8333, 0.0, 0.1602], ["Si", 0.6667, 0.1667, 0.1602], ["Si", 0.8333, 0.5, 0.1602], ["Si", 0.0, 0.8333, 0.1602], ["Si", 0.0, 0.3333, 0.1602], ["C", 1.0, 0.5, 0.1734], ["C", 0.1667, 0.8333, 0.1734], ["C", 0.0, 0.0, 0.1734], ["C", 0.1667, 0.3333, 0.1734], ["C", 0.3333, 0.6667, 0.1734], ["C", 0.3333, 0.1667, 0.1734], ["C", 0.5, 0.5, 0.1734], ["C", 0.6667, 0.8333, 0.1734], ["C", 0.5, 1.0, 0.1734], ["C", 0.6667, 0.3333, 0.1734], ["C", 0.8333, 0.6667, 0.1734], ["C", 0.8333, 0.1667, 0.1734], ["Si", 1.0, 0.5, 0.2136], ["Si", 0.1667, 0.8333, 0.2136], ["Si", 0.0, 0.0, 0.2136], ["Si", 0.1667, 0.3333, 0.2136], ["Si", 0.3333, 0.6667, 0.2136], ["Si", 0.3333, 0.1667, 0.2136], ["Si", 0.5, 0.5, 0.2136], ["Si", 0.6667, 0.8333, 0.2136], ["Si", 0.5, 1.0, 0.2136], ["Si", 0.6667, 0.3333, 0.2136], ["Si", 0.8333, 0.6667, 0.2136], ["Si", 0.8333, 0.1667, 0.2136], ["C", 0.1667, 0.6667, 0.227], ["C", 0.3333, 0.0, 0.227], ["C", 0.1667, 0.1667, 0.227], ["C", 0.3333, 0.5, 0.227], ["C", 0.5, 0.8333, 0.227], ["C", 0.5, 0.3333, 0.227], ["C", 0.6667, 0.6667, 0.227], ["C", 0.8333, 0.0, 0.227], ["C", 0.6667, 0.1667, 0.227], ["C", 0.8333, 0.5, 0.227], ["C", 0.0, 0.8333, 0.227], ["C", 0.0, 0.3333, 0.227], ["H", 0.1667, 0.6667, 0.2497], ["H", 0.3333, 0.0, 0.2497], ["H", 0.1667, 0.1667, 0.2497], ["H", 0.3333, 0.5, 0.2497], ["H", 0.5, 0.8333, 0.2497], ["H", 0.5, 0.3333, 0.2497], ["H", 0.6667, 0.6667, 0.2497], ["H", 0.8333, 0.0, 0.2497], ["H", 0.6667, 0.1667, 0.2497], ["H", 0.8333, 0.5, 0.2497], ["H", 0.0, 0.8333, 0.2497], ["H", 0.0, 0.3333, 0.2497], ["O", 0.9567, 0.4359, 0.7113], ["O", 0.8025, 0.1418, 0.9663], ["P", 0.2588, 0.9069, 0.6827], ["O", 0.4212, 0.8445, 0.8987], ["P", 0.4533, 0.1, 0.636], ["O", 0.6696, 0.847, 0.6957], ["Zr", 0.6981, 0.3487, 0.8841], ["O", 0.0117, 0.9969, 0.9649], ["O", 0.8694, 0.751, 0.7432], ["P", 0.0013, 0.54, 0.9294], ["P", 0.5046, 0.9664, 0.874], ["Zr", 0.0254, 0.1705, 0.6442], ["O", 0.8876, 0.9618, 0.8367], ["O", 0.1562, 0.1619, 0.6717], ["O", 0.02, 0.2263, 0.867], ["O", 0.3187, 0.0011, 0.6542], ["O", 0.5332, 0.3701, 0.8653], ["P", 0.3992, 0.7605, 0.7573], ["O", 0.4794, 0.6614, 0.6588], ["O", 0.3411, 0.1721, 0.9669], ["O", 0.1628, 0.6235, 0.9197], ["O", 0.898, 0.4046, 0.9135], ["O", 0.4693, 0.5574, 0.8446], ["O", 0.6784, 0.0128, 0.9215], ["Zr", 0.3077, 0.8492, 0.9373], ["O", 0.1593, 0.3138, 0.6159], ["O", 0.3548, 0.665, 0.6148], ["O", 0.581, 0.1878, 0.6547], ["O", 0.0146, 0.0008, 0.6158], ["O", 0.3853, 0.8753, 0.8515], ["O", 0.6467, 0.4544, 0.9222], ["O", 0.1317, 0.8265, 0.6159], ["O", 0.842, 0.5098, 0.6696], ["O", 0.6853, 0.3552, 0.6137], ["P", 0.1736, 0.3149, 0.8782], ["O", 0.0481, 0.7872, 0.7816], ["O", 0.4515, 0.3692, 0.8145], ["P", 0.9436, 0.7079, 0.8906], ["O", 0.2799, 0.8033, 0.7685], ["O", 0.1052, 0.0017, 0.7498], ["O", 0.9893, 0.3336, 0.813], ["O", 0.6604, 0.4614, 0.7235], ["O", 0.4687, 0.7505, 0.7842], ["O", 0.9152, 0.9252, 0.7847], ["P", 0.8026, 0.9065, 0.8096], ["O", 0.4858, 0.0021, 0.6159], ["O", 0.8435, 0.1783, 0.6185], ["Zr", 0.9722, 0.8149, 0.642], ["O", 0.4937, 0.5292, 0.6155], ["O", 0.3432, 0.7103, 0.9651], ["O", 0.0933, 0.2959, 0.7155], ["O", 0.4998, 0.8658, 0.7354], ["O", 0.5269, 0.0015, 0.9648], ["O", 0.5222, 0.4876, 0.9651], ["O", 0.2749, 0.2992, 0.855], ["O", 0.1651, 0.8257, 0.9669], ["O", 0.526, 0.1116, 0.8842], ["P", 0.6742, 0.0053, 0.9521], ["O", 0.2526, 0.4827, 0.7983], ["O", 0.2618, 0.0103, 0.7047], ["Zr", 0.4833, 0.5744, 0.7995], ["O", 0.1015, 0.7964, 0.6746], ["O", 0.0675, 0.5586, 0.7834], ["P", 0.1126, 0.7002, 0.7665], ["O", 0.9371, 0.9911, 0.7088], ["Zr", 0.4299, 0.701, 0.7013], ["P", 0.489, 0.6633, 0.6278], ["O", 0.258, 0.9922, 0.9236], ["P", 0.9788, 0.8673, 0.762], ["Zr", 0.2389, 0.6794, 0.8719], ["O", 0.8302, 0.6792, 0.6152], ["O", 0.386, 0.1715, 0.6166], ["P", 0.5127, 0.4536, 0.7308], ["O", 0.5001, 0.5605, 0.7111], ["O", 0.8261, 0.5688, 0.8764], ["P", 0.0658, 0.4007, 0.6977], ["O", 0.1538, 0.5876, 0.8332], ["O", 0.6693, 0.8688, 0.966], ["O", 0.9297, 0.8364, 0.8933], ["O", 0.6616, 0.3495, 0.9673], ["O", 0.9817, 0.3127, 0.669], ["O", 0.7532, 0.0168, 0.8035], ["O", 0.8374, 0.7419, 0.6852], ["Zr", 0.8403, 0.1448, 0.8415], ["O", 0.871, 0.943, 0.6582], ["O", 0.2218, 0.4753, 0.8804], ["Zr", 0.8682, 0.5819, 0.7093], ["Zr", 0.8199, 0.3582, 0.6432], ["O", 0.7819, 0.2849, 0.8559], ["P", 0.6547, 0.4794, 0.9531], ["Zr", 0.1664, 0.1453, 0.7138], ["O", 0.2095, 0.5311, 0.6887], ["Zr", 0.1803, 0.1205, 0.9394], ["O", 0.3501, 0.838, 0.6875], ["O", 0.5199, 0.503, 0.7618], ["O", 0.9804, 0.4862, 0.6164], ["O", 0.3807, 0.3023, 0.7262], ["O", 0.6274, 0.8003, 0.6158], ["O", 0.7885, 0.621, 0.9652], ["P", 0.4396, 0.4002, 0.8456], ["O", 0.1936, 0.2492, 0.9051], ["O", 0.0622, 0.6724, 0.7365], ["O", 0.956, 0.6573, 0.9233], ["O", 0.6896, 0.746, 0.8078], ["P", 0.8209, 0.8805, 0.6894], ["O", 0.9958, 0.5116, 0.9621], ["O", 0.0897, 0.7338, 0.8768], ["P", 0.1175, 0.482, 0.8087], ["O", 0.1687, 0.2959, 0.9633], ["O", 0.3133, 0.6189, 0.7408], ["O", 0.6493, 0.9878, 0.8628]]}, "definitions": "The barrier for holes is the channel's valence edge less the insulator's, and that for electrons is the insulator's conduction edge less the channel's. By our own rule, the glass's valence edge passes over one filled level for every 20 anions, which in oxides usually puts it 0.2 to 0.7 eV under the highest, and with nitrogen can put it further. Its conduction edge passes over up to as many empty levels that are spread over fewer than ten atoms.", "run_times": ["r²SCAN and HSE06 on the channel's crystal (8 atoms): 8 s on 16 vCPUs (Intel Xeon).", "melt, quench and vibrations of the glass with PET-MAD, 6 runs (99 atoms): 1,820 to 2,513 s each on 4 vCPUs (AMD EPYC).", "r²SCAN relaxation of the glass in the DFT code, 6 runs (99 atoms): 142 to 941 s each on 16 vCPUs (AMD EPYC, Intel Xeon).", "levels of the glass in the DFT code, once with HSE06 and twice with dielectric-dependent PBE0, 6 runs (99 atoms): 174 to 318 s each on 16 vCPUs (AMD EPYC).", "melt and quench of the insulator on the channel with PET-MAD, 10 runs (279 atoms): 937 to 1,573 s each on 16 vCPUs (AMD EPYC, Intel Xeon).", "r²SCAN relaxation of the stack in the DFT code, 10 runs (375 atoms): 216 to 715 s each on 16 vCPUs (Intel Xeon)."]}